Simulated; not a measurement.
{"series": "Mo(cyclo[C(CHCH3)CHCHCHCHCH])(PhEt)* → Mo(PhEt)* + cyclo[C(CHCH3)CHCHCHCHCH]* (PhEt is ethylbenzene, C8H10), on the clean faces of conductors", "what_changes": "the face", "about": "These values are gathered from the members' own records, and the series may have further members that aren't given here. A pair of members is compared in the methods that have both. The methods disagree on it if two put it in opposite orders, each by more than any stated margin, and it's otherwise too close to tell if one is within that margin. Signs are counted likewise. A percentage is null where the mean size is within the margin. Agreement between methods doesn't show that they're right.", "quantities": [{"quantity": "the reaction's energy, in eV", "methods_and_checks": ["Plane-wave PAW DFT. rev-vdW-DF2 made the structures and vibrations, from starts that learned potentials proposed, and r²SCAN+rVV10, optB88-vdW and RPBE are single points on those structures. optB88-vdW is close kin to rev-vdW-DF2, so their agreement shows little, and RPBE has no dispersion, so it binds large fragments too weakly. A star marks what is adsorbed. Each fragment is alone in its cell on a clean face, where a film that grows is crowded and rough. Energies are electronic, with no zero-point energy unless they say so. Against 9 binding energies of H, O and small molecules on Ru, Rh and Ir, derived from measurements, the mean absolute error was 0.33 eV (29% of the mean size) in rev-vdW-DF2, 0.49 (43%) in r²SCAN+rVV10, 0.33 (29%) in optB88-vdW and 0.29 (25%) in RPBE. In rev-vdW-DF2, all of them were too strong. RPBE's error is mostly that of NH₃ and two alkanes, which it binds too weakly or not at all. In rev-vdW-DF2, 7 differences between them of over 0.2 eV (0.61 on average) were 25% off, and 100% had the right sign. So rev-vdW-DF2 missed our pass mark (0.2 eV and 25%, with differences under 50% off and 85% right in sign). Trends between faces are barely tested. No measured case had a halogen, a precursor or a large ligand, or was on Mo or a compound. In all 26 whole reactions that were checked against tabulated enthalpies (of metal halides, carbonyls and RuO₄), all four methods put the way from the gaseous precursor to the film too far uphill, by a mean 1.6 to 1.9 eV a molecule (47% to 57% of the mean size). Their spread doesn't show this error, and how it's shared among the steps is unknown."], "members": [{"member": "Mo(110)", "note": "Mo(cyclo[C(CHCH3)CHCHCHCHCH])(PhEt)* has a ring that lies on the slab, and holds its Mo by only one carbon, so it's well on the way to splitting. Mo(PhEt)* has a ring that lies on the slab, and holds its Mo by only one carbon, so it's well on the way to splitting.", "rev-vdW-DF2": -0.51, "r²SCAN+rVV10": -0.55, "optB88-vdW": -0.59, "RPBE": -0.69}, {"member": "Mo(111)", "note": "Mo(cyclo[C(CHCH3)CHCHCHCHCH])(PhEt)* has a ring that lies on the slab, and holds its Mo by only one carbon, so it's well on the way to splitting.", "rev-vdW-DF2": -0.32, "r²SCAN+rVV10": -0.33, "optB88-vdW": -0.43, "RPBE": -0.88}, {"member": "Mo(321)", "note": "Mo(cyclo[C(CHCH3)CHCHCHCHCH])(PhEt)* has a ring that lies on the slab, and holds its Mo by only one carbon, so it's well on the way to splitting. Mo(PhEt)* has a ring that lies on the slab, and holds its Mo by only one carbon, so it's well on the way to splitting.", "rev-vdW-DF2": -0.65, "r²SCAN+rVV10": -0.71, "optB88-vdW": -0.6, "RPBE": -0.79}], "agreement": {"margin": 0.05, "all methods but RPBE": {"on_each_member's_sign": {"agree": 3, "disagree": 0}, "on_each_pair's_order": {"agree": 2, "disagree": 0, "too_close_to_tell": 1}}, "all methods": {"on_each_member's_sign": {"agree": 3, "disagree": 0}, "on_each_pair's_order": {"agree": 0, "disagree": 2, "too_close_to_tell": 1}}, "r²SCAN+rVV10 against rev-vdW-DF2": {"on_each_member's_sign": {"agree": 3, "disagree": 0}, "on_each_pair's_order": {"agree": 3, "disagree": 0}, "mean_difference": -0.0367, "mean_absolute_difference_as_percent_of_the_mean_size": 7.4, "mean_absolute_difference_in_changes_between_members_as_percent_of_their_mean_size": 15.2}, "optB88-vdW against rev-vdW-DF2": {"on_each_member's_sign": {"agree": 3, "disagree": 0}, "on_each_pair's_order": {"agree": 2, "disagree": 0, "too_close_to_tell": 1}, "mean_difference": -0.0467, "mean_absolute_difference_as_percent_of_the_mean_size": 16.2, "mean_absolute_difference_in_changes_between_members_as_percent_of_their_mean_size": 48.5}, "RPBE against rev-vdW-DF2": {"on_each_member's_sign": {"agree": 3, "disagree": 0}, "on_each_pair's_order": {"agree": 1, "disagree": 2}, "mean_difference": -0.293, "mean_absolute_difference_as_percent_of_the_mean_size": 59.5, "mean_absolute_difference_in_changes_between_members_as_percent_of_their_mean_size": 127.3}}}, {"quantity": "the barrier, as the rise from the reactants to the highest of them, the top and the products, in eV", "methods_and_checks": ["Plane-wave PAW DFT. rev-vdW-DF2 made the structures and vibrations, from starts that learned potentials proposed, and r²SCAN+rVV10, optB88-vdW and RPBE are single points on those structures. optB88-vdW is close kin to rev-vdW-DF2, so their agreement shows little, and RPBE has no dispersion, so it binds large fragments too weakly. A star marks what is adsorbed. Each fragment is alone in its cell on a clean face, where a film that grows is crowded and rough. Energies are electronic, with no zero-point energy unless they say so. Against 15 barriers of small molecules on Ru, Rh, Ir and NiAl, derived from measurements (three are those of functionals that match molecular beams, one of them RPBE), the mean absolute error was 0.41 eV (46% of the mean size) in rev-vdW-DF2, 0.50 (55%) in r²SCAN+rVV10, 0.35 (39%) in optB88-vdW and 0.16 (18%) in RPBE. On average rev-vdW-DF2 put the 7 from the gas 0.56 eV (77%) too low, the 5 splittings on the surface 0.29 eV (31%) too low and the 3 recombinations 0.28 eV (22%) too high. In rev-vdW-DF2, 29 differences between them of over 0.2 eV (0.87 on average) were 58% off, and 86% had the right sign. So rev-vdW-DF2 missed our pass mark (0.2 eV and 25%, with differences under 50% off and 85% right in sign). RPBE met it. Trends between faces are barely tested. No measured case had a halogen, a precursor or a large ligand, or was on Mo or a silicide. In all 26 whole reactions that were checked against tabulated enthalpies (of metal halides, carbonyls and RuO₄), all four methods put the way from the gaseous precursor to the film too far uphill, by a mean 1.6 to 1.9 eV a molecule (47% to 57% of the mean size). Their spread doesn't show this error, and how it's shared among the steps is unknown."], "members": [{"member": "Mo(110)", "note": "Mo(cyclo[C(CHCH3)CHCHCHCHCH])(PhEt)* has a ring that lies on the slab, and holds its Mo by only one carbon, so it's well on the way to splitting. Mo(PhEt)* has a ring that lies on the slab, and holds its Mo by only one carbon, so it's well on the way to splitting. ", "rev-vdW-DF2": 0.75, "r²SCAN+rVV10": 0.85, "optB88-vdW": 0.53, "RPBE": 0.08}, {"member": "Mo(111)", "note": "Mo(cyclo[C(CHCH3)CHCHCHCHCH])(PhEt)* has a ring that lies on the slab, and holds its Mo by only one carbon, so it's well on the way to splitting. ", "rev-vdW-DF2": 0.48, "r²SCAN+rVV10": 0.51, "optB88-vdW": 0.43, "RPBE": 0.43}, {"member": "Mo(321)", "note": "On the lowest proposed path DFT couldn't converge this step's saddle, so the barrier is only an estimate, which may be too high or too low. Mo(cyclo[C(CHCH3)CHCHCHCHCH])(PhEt)* has a ring that lies on the slab, and holds its Mo by only one carbon, so it's well on the way to splitting. Mo(PhEt)* has a ring that lies on the slab, and holds its Mo by only one carbon, so it's well on the way to splitting.", "r²SCAN+rVV10": 1.96, "optB88-vdW": 1.79, "RPBE": 1.77}]}]}